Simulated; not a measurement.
{"formula": "Hf3Zn7Al2", "space_group": "R-3m", "property": "orbital make-up of the electronic states", "method": {"name": "r²SCAN, with Löwdin's projections of the states", "program": "our DFT code", "known_error": "In our tests on 61 crystals, our DFT code and VASP agreed within 0.05 eV on a centre and 1 point on a share nine times in ten, but another choice of orbitals often changes a share by 10 to 60% of itself, and typically moves a centre by 0.1 eV, or by 0.3 for an early metal's d and 0.7 for a metal's p."}, "notes": ["Our DFT code projects the states on free atoms' orbitals, made orthogonal by Löwdin's method, and our own script averages over energy, so counts and shares are approximate.", "A shell's centre is the mean energy of the middle 80% of its filled states, over all its element's atoms, and its marks are the means around their 10% and 90% points. Its count includes its share of the bonds, so a formally empty shell has one too.", "In our tests against measurement (in arXiv:1505.05245 and arXiv:2007.11150), r²SCAN put the d states of Zn and Cd 1.6 to 3.2 eV too high.", "Energies are from the Fermi level, and states are counted down to −17 eV. A shell may have gaps between its marks, so its centre is a mean and needn't be a level. Weight in a distant band can pull a mark far out, and the centre too.", "Densities of states are of both spins, and are converged to about 5%, except beside narrow peaks and in dips. Those at the Fermi level are averaged over about 0.1 eV, so beside a steep edge they take in its tail.", "The rest of the states lies in shells that aren't named, such as most elements' outer s, or in no orbital, as between the atoms. Most metals' empty p shells aren't projected on, so their neighbours' counts and shares take in part of that weight.", "These states are calculated without spin–orbit coupling, which would split Hf 5d."], "caution": "The crystal's structure or ground state is in some doubt; see the notes after the results.", "structure": {"cell": {"a": 5.167, "c": 24.597}, "sites": [["Hf", "3a", 0, 0, 0], ["Hf", "6c", 0, 0, 0.1417], ["Zn", "3b", 0, 0, 0.5], ["Zn", "18h", 0.163, 0.837, 0.248], ["Al", "6c", 0, 0, 0.3347]], "relaxed_in": "r²SCAN", "starting_structure": "a calculated one from the Alexandria database"}, "values": {"filled_shells": {"Hf 5d": {"electrons_per_atom": 3.6, "centre_eV": -1.72, "lower_mark_eV": -6.0, "upper_mark_eV": -0.2}, "Zn 3d": {"electrons_per_atom": 9.9, "centre_eV": -7.67, "lower_mark_eV": -8.3, "upper_mark_eV": -7.1}, "Al 3p": {"electrons_per_atom": 3.0, "centre_eV": -3.92, "lower_mark_eV": -8.3, "upper_mark_eV": -0.8}}, "states_at_the_fermi_level_per_eV_per_atom": 0.35, "mean_states_per_eV_per_atom_in_ranges_from_the_fermi_level": {"−1.5 to 0 eV": 0.53, "−0.3 to 0 eV": 0.57, "0 to 0.3 eV": 0.33, "0 to 1.5 eV": 0.27}, "shares_at_the_fermi_level_percent": {"Hf 5d": 69, "Al 3p": 11, "Zn 3d": 2, "the rest": 18}, "states_at_the_fermi_level_per_eV_per_atom_of_its_element": {"Hf 5d": 0.97, "Zn 3d": 0.014, "Al 3p": 0.24}}, "ground_state": {"method": "r²SCAN", "program": "our DFT code", "energy_above_hull_meV_per_atom": 71, "magnetic_order": "ferrimagnetic", "kind_of_order_is_decided_in_this_method": false}, "notes_on_the_results": {"notes": ["Within 1.5 eV of the Fermi level the density of states, per eV and atom and averaged over about 0.1 eV, is highest (0.81) at −0.35 eV. It stays above half of that from −1.33 to −0.03 eV. Within 1.5 eV of the Fermi level it is lowest (0.18) at +1.15 eV.", "The remaining notes are on the crystal's structure and ground state.", "The magnetic order is undecided, since the lowest states are too close to rank with confidence. DFT often gives a metal weak moments that the real one lacks, so this one's may not be real."]}, "run_times": {"this_property": ["Our DFT code, r²SCAN single point with density of states (12 atoms, 8×8×8 k-mesh, 15×15×15 k-mesh for the density of states, spin-polarised): 2.3 min on 16 vCPUs (Intel Xeon)."]}}